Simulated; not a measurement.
{"formula": "Na2BaSiS4", "space_group": "I-42m", "property": "effective masses", "method": {"name": "r²SCAN+rVV10 without spin–orbit coupling or phonons, as the bare bands' conductivity masses, averaged over each edge's carriers at 300 K", "program": "The DFT code and BoltzTraP2 26.3.1", "known_error": "In our tests against HSE06 with spin–orbit coupling, r²SCAN's mean masses were 8% off for the electrons of 12 semiconductors and 13% off for the holes of nine, which were mostly too light."}, "notes": ["A carrier's mass is the harmonic mean over directions.", "The distance to the next band is the least at one k-point, among the states within 0.1 eV of the edge.", "Coordinates of k are in the reciprocal axes of the conventional cell.", "The remaining notes are on the crystal's structure and ground state.", "The gap in r²SCAN+rVV10 is typically 20 to 30% too narrow, by our tests."], "values": {"electron_mass_mₑ": 0.49, "electron_masses_by_direction_mₑ": {"in the ab plane": 0.55, "along c": 0.4}, "electron_density_of_states_mass_mₑ": 0.49, "effective_density_of_conduction_states_at_300_K_per_cm3": 8.6e+18, "conduction_bottom_at": "zone-boundary point k = (0, 0, 1)", "distance_to_the_next_conduction_band_eV": 1.18, "hole_mass_mₑ": 1.5, "hole_masses_by_direction_mₑ": {"in the ab plane": 1.4, "along c": 1.7}, "hole_density_of_states_mass_mₑ": 1.4, "effective_density_of_valence_states_at_300_K_per_cm3": 4e+19, "valence_top_at": "zone-boundary point k = (0, 0, 1)", "distance_to_the_next_valence_band_eV": 0.23}, "structure": {"cell": {"a": 7.031, "c": 7.829}, "sites": [["Na", "4d", 0, 0.5, 0.25], ["Ba", "2a", 0, 0, 0], ["Si", "2b", 0, 0, 0.5], ["S", "8i", 0.1787, 0.1787, 0.3486]], "relaxed_in": "r²SCAN+rVV10", "starting_structure": "a calculated one, made by putting other elements into a structure from the Materials Project or the Crystallography Open Database and relaxing it with the learned potential PET-OMat"}, "ground_state": {"method": "r²SCAN+rVV10", "program": "dft", "energy_above_hull_meV_per_atom": 14, "magnetic_order": "none"}, "run_times": {"this_property": ["r²SCAN+rVV10 single point with band energies, 3 runs (8 atoms, 75 k-points): from 9 s (bands at 16 k-points) to 21 s (bands at 49 k-points) on 4 vCPUs (Intel Xeon), summing to 42 s.", "r²SCAN+rVV10 single point with band energies, 3 runs (8 atoms, 75 k-points): from 14 s (bands at 146 k-points) to 31 s (bands at 320 k-points) on 16 vCPUs (Intel Xeon), summing to 59 s.", "BoltzTraP2, band interpolation and Boltzmann transport (8 atoms, 4 bands, 223 irreducible k-points): 10 s on 4 vCPUs (AMD EPYC).", "Together these used 19 vCPU-minutes."]}}